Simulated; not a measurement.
{"formula": "Sc2Mg2Hf", "space_group": "I4/mmm", "property": "Bader charges", "method": {"name": "r²SCAN, with Bader's analysis of the density", "program": "our DFT code", "known_error": "In our tests on over 100 crystals, our DFT code's and VASP's mean charges of an element differed by 0.01 e in the median, and by about 0.3 e at most, in perchlorates, where our DFT code's match a calculation with all the electrons."}, "notes": ["A Bader charge is not an oxidation state: in a salt it's usually smaller, and in an alloy it also counts how the atoms share the space.", "Our own script averages the atoms' charges, and gives any maximum of the density on a bond between two like atoms of a non-metal or metalloid to those atoms.", "Electrons between the atoms, as in an electride, count as an atom's unless the density has a maximum there.", "The values leave out spin–orbit coupling."], "values": {"mean_charges_e": {"Sc": 1.04, "Mg": -0.33, "Hf": -1.43}, "mean_basin_volumes_Å3": {"Sc": 15.9, "Mg": 24.9, "Hf": 34.2}}, "structure": {"cell": {"a": 3.239, "c": 22.07}, "sites": [["Sc", "4e", 0, 0, 0.4017], ["Mg", "4e", 0, 0, 0.2027], ["Hf", "2a", 0, 0, 0]], "relaxed_in": "r²SCAN", "starting_structure": "a calculated one from the Alexandria database"}, "ground_state": {"method": "r²SCAN", "program": "our DFT code", "energy_above_hull_meV_per_atom": 0, "magnetic_order": "none"}, "run_times": {"this_property": ["Our DFT code, r²SCAN single point with Bader charges (5 atoms, 1,125 k-points): 19 s on 4 vCPUs (AMD EPYC)."]}}